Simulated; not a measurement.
{"formula": "CoV3O8", "space_group": "P1", "property": "orbital make-up of the electronic states", "method": {"name": "r²SCAN+U (U = 2.3 eV on Co and 1 eV on V), with Löwdin's projections of the states", "program": "our DFT code", "known_error": "In our tests on eleven compounds of Cr to Ni, VASP's U, which acts on other orbitals than our DFT code's, gave the d states 1 to 9 points more of the valence edge, in one made the lowest empty state another band's, and moved the d states' centre up by up to 0.4 eV and the anion's p down by up to 0.6 in the five where those were compared, while another choice of orbitals often changes a share by 10 to 60% of itself."}, "notes": ["Our DFT code projects the states on free atoms' orbitals, made orthogonal by Löwdin's method, and our own script averages over energy, so counts and shares are approximate.", "A shell's centre is the mean energy of the middle 80% of its filled states, over all its element's atoms, and its marks are the means around their 10% and 90% points. Its count includes its share of the bonds, so a formally empty shell has one too.", "What a shell has below the lowest energy that is counted, as in the 2s bands of N, O and F, is left out, so its count can be short.", "Energies are from the valence-band top, and states are counted down to −12 eV. A shell may have gaps between its marks, so its centre is a mean and needn't be a level. Weight in a distant band can pull a mark far out, and the centre too.", "The U lowers the filled states of the shell that it acts on and raises the empty ones, so these figures depend on its size.", "The shares of the highest filled and the lowest empty state are means over any states that are degenerate with them. Those within 0.3 eV can differ, since a flatter band nearby can outweigh that state.", "The rest of the states lies in shells that aren't named, such as most elements' outer s, or in no orbital, as between the atoms. Most metals' empty p shells aren't projected on, so their neighbours' counts and shares take in part of that weight.", "The remaining notes are on the crystal's structure and ground state.", "In our tests on oxides, the gap in r²SCAN with a U missed measured ones by 0.5 eV on average, and was about as often too wide as too narrow.", "r²SCAN+U can choose the wrong magnetic order, or give one to a crystal that really has none."], "caution": "The crystal's structure or ground state is in some doubt; see the notes after the results.", "values": {"filled_shells": {"Co 3d": {"electrons_per_atom": 7.1, "centre_eV": -3.75, "lower_mark_eV": -6.6, "upper_mark_eV": -1.3}, "V 3d": {"electrons_per_atom": 2.9, "centre_eV": -5.02, "lower_mark_eV": -6.3, "upper_mark_eV": -1.6}, "O 2p": {"electrons_per_atom": 4.8, "centre_eV": -4.37, "lower_mark_eV": -6.2, "upper_mark_eV": -2.5}}, "shares_within_0.3_eV_of_the_valence_band_top_percent": {"V 3d": 71, "O 2p": 26, "Co 3d": 1, "the rest": 3}, "shares_within_0.3_eV_of_the_conduction_band_bottom_percent": {"V 3d": 74, "O 2p": 22, "Co 3d": 2, "the rest": 3}, "shares_of_the_highest_filled_state_percent": {"V 3d": 67, "O 2p": 29, "Co 3d": 1, "the rest": 2}, "shares_of_the_lowest_empty_state_percent": {"V 3d": 74, "O 2p": 21, "Co 3d": 3, "the rest": 3}}, "structure": {"cell": {"a": 5.721, "b": 5.799, "c": 7.907, "alpha": 89.77, "beta": 89.67, "gamma": 89.74}, "sites": [["Co", "1a", 0, 0, 0], ["V", "1a", 0.0654, 0.5022, 0.7488], ["V", "1a", 0.4976, -0.0134, 0.2528], ["V", "1a", 0.5682, 0.4857, 0.5003], ["O", "1a", 0.0223, 0.2957, 0.8906], ["O", "1a", 0.0504, 0.7608, 0.8366], ["O", "1a", 0.2278, 0.9835, 0.1771], ["O", "1a", 0.3449, 0.4632, 0.6534], ["O", "1a", 0.5346, 0.7514, 0.3948], ["O", "1a", 0.5432, 0.2445, 0.3671], ["O", "1a", 0.693, 0.9699, 0.0982], ["O", "1a", 0.8511, 0.4822, 0.5884]], "relaxed_in": "r²SCAN+U (U = 2.3 eV on Co and 1 eV on V)", "starting_structure": "a calculated one from the Alexandria database"}, "ground_state": {"method": "r²SCAN+U", "program": "our DFT code", "energy_above_hull_meV_per_atom": 78, "magnetic_order": "antiferromagnetic"}, "notes_on_the_results": {"notes": ["The remaining notes are on the crystal's structure and ground state.", "The crystal lies 78 meV per atom above another structure of this formula, one from the Materials Project in space group Iba2.", "The electrons with a U may settle in several states, and this is the lowest that a search found in this cell."]}, "run_times": {"this_property": ["Our DFT code, r²SCAN+U single point with density of states (24 atoms, 4×4×4 k-mesh, 7×7×7 k-mesh for the density of states, spin-polarised): 5.1 min on 16 vCPUs (AMD EPYC)."]}}